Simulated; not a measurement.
{"title": "On β-PbF₂(111), one Pb atom takes 2 py", "sort": "ligand addition", "process": "A model of a step in thermal atomic layer etching. Materials and reagents are varied systematically, so this pair needn't be a known or workable etch.", "surface": "β-PbF₂(111). The reacting atom is one of the top Pb atoms, chosen for its low coordination. It starts with 7 F as neighbours, of which no F is terminal.", "notation": "Each energy is that of its equation's right side less the left, so it's negative where energy is released. What isn't in square brackets is a gas. py is pyridine.", "series": [{"series": "On fluorides and fluorinated surfaces, a metal atom takes 2 py", "what_changes": "the surface", "here": "β-PbF₂(111)"}, {"series": "On the (111) face of a fluorite difluoride, a metal atom takes 2 py", "what_changes": "the compound", "here": "PbF₂"}, {"series": "On β-PbF₂(111), one Pb atom takes 2 of a neutral base", "what_changes": "the ligand", "here": "py"}, {"series": "On β-PbF₂(111), one Pb atom takes one py after another", "what_changes": "their number", "here": 2}], "method": {"slab": "The slab was cut from the crystal, at r²SCAN+rVV10's lattice, as a stoichiometric and nonpolar one whose ending the learned potential PET-MAD chose. Both its sides were relaxed in r²SCAN+rVV10 before its lowest atoms were held. For this record DFT relaxed all but the 18 held atoms of the slab's 81 (Pb₂₇F₅₄), in a periodic cell of 12.50 by 12.50 Å at 60° (1.35 nm²) that is 27.5 Å high.", "dft": "Plane-wave PAW DFT in our DFT code, with a cutoff of 570 eV (around which the plane waves fade out), the Γ point alone, Gaussian smearing of 0.02 eV and a dipole correction. Each gas is one molecule in a box, at the same cutoff. Structures were converged on r²SCAN+rVV10's own forces, to 0.03 eV/Å unless a doubt says otherwise, by our optimiser, in which a learned potential only chooses the next point. Each energy is then a single point with a search for lower electronic states, magnetic ones included. The values in HSE06-D3(BJ), rev-vdW-DF2, RPBE and ωB97M-V are such single points on r²SCAN+rVV10's structures, and not those methods' own minima or saddles. RPBE has no dispersion term, so can put a state that dispersion binds, as it does a large adsorbed molecule, far too high.", "search": "Each changed surface was searched with the potential PET-MAD-S 1.6, learned from r²SCAN without spin, with D3(BJ) added, in 144 to 528 relaxations from random starts, short hot dynamics, ligands placed anew and hops of anions. Only forms in which every ligand is whole and bonded to the reacting atom, and no other metal atom has moved by over 1.6 Å, were counted. Those counts include a deeper search, from new starts and with more moves of anions, for the surface with 2 py on its Pb atom and the surface without its Pb atom and 2 F. The vacancy was also searched without the limit on moves, which gained 0.1 eV at most. Molecules' shapes and spins were searched with the learned potential OrbMol-v2. DFT relaxed the lowest one or few of each, and its own lowest is given. A lower form may exist.", "crystal": "The bulk crystal is PbF₂ in the space group Fm-3m, relaxed in r²SCAN+rVV10, with a 6×6×6 mesh of k-points."}, "known_errors": ["This sort of step hasn't been checked against measurements on surfaces.", "A search with twice the effort and another seed led DFT to a form of one of the changed surfaces over 0.1 eV lower in 11 of 46 repeated cases (by up to 1.33 eV). Those repeats were made without any deeper search. On halides, slabs with 1.5 to 2.1 times the atoms changed 12 cases' energies by 0.076 eV on average (2.1% of their mean size), and by at most 0.22. VASP, on the same structures and where it found the same total moments, changed 26 cases' energies by 0.035 eV on average (1.3% of their mean size), and by at most 0.18. A finer k-mesh changed 24 cases' energies by 0.007 eV on average (0.2% of their mean size), and by at most 0.08.", "With two or more ligands on the atom, one search alone can miss a far lower form. ", "Molecules and crystals passed our check of the changes between like cases, against measured or tabulated enthalpies, which include the vibrations that these energies lack. r²SCAN+rVV10's mean errors, with their shares of the enthalpies' mean size, were 0.17 eV (5%) for 19 sublimations of halides, 0.10 eV (9%) for 13 gaseous dimers and adducts, 0.31 eV (33%) for 9 gas reactions that each exchange two to four F for Cl (half of it from InF₃ alone) and 0.33 eV (35%) for 4 reactions that form gaseous acetylacetonates. In the first two groups its values mostly lie above the enthalpies. On r²SCAN+rVV10's structures the four shares were 4, 8, 50 and 52% in HSE06-D3(BJ); 11, 10, 39 and 46% in rev-vdW-DF2; 43, 42, 41 and 53% in RPBE; 4, 5, 35 and 24% in ωB97M-V.", "Energies are electronic ones, extrapolated to no smearing, with no zero-point, thermal or entropy terms and no spin–orbit coupling. They hold for this slab and coverage, and the slab's size wasn't varied for this case.", "These are differences between minima. No barrier was calculated, nor any decomposition of the ligands, and each gas is the one written molecule, though some would condense or form larger ones."], "doubts": ["Some of these results are doubtful; see the notes after them."], "values": [{"quantity": "energy to take up the last ligand", "definition": "[the surface with 1 py on its Pb atom] + pyridine → [the surface with 2 py on its Pb atom]", "eV": {"r²SCAN+rVV10": -0.77, "HSE06-D3(BJ)": -0.48, "rev-vdW-DF2": -0.16, "RPBE": 1.34, "ωB97M-V": -0.8}, "agreement": "The 4 methods with dispersion agree on the sign, and span 0.64 eV, or 83% of r²SCAN+rVV10's value. RPBE, without dispersion, has the opposite sign to r²SCAN+rVV10."}, {"quantity": "energy for the atom to leave with its ligands", "definition": "[the surface with 2 py on its Pb atom] → [the surface without its Pb atom and 2 F] + PbF₂(py)₂", "eV": {"r²SCAN+rVV10": 2.63, "HSE06-D3(BJ)": 2.87, "rev-vdW-DF2": 2.59, "RPBE": 0.66, "ωB97M-V": 2.79}, "agreement": "The 4 methods with dispersion agree on the sign, and span 0.28 eV, or 11% of r²SCAN+rVV10's value. RPBE, without dispersion, has the same sign as r²SCAN+rVV10."}, {"quantity": "energy for the atom to leave as its plain halide", "definition": "[the starting surface] → [the surface without its Pb atom and 2 F] + PbF₂", "eV": {"r²SCAN+rVV10": 2.88, "HSE06-D3(BJ)": 3.24, "rev-vdW-DF2": 3.33, "RPBE": 2.96, "ωB97M-V": 2.92}, "agreement": "The 4 methods with dispersion agree on the sign, and span 0.45 eV, or 16% of r²SCAN+rVV10's value. RPBE, without dispersion, has the same sign as r²SCAN+rVV10."}, {"quantity": "energy of the whole removal from this site", "definition": "[the starting surface] + 2 pyridine → [the surface without its Pb atom and 2 F] + PbF₂(py)₂", "eV": {"r²SCAN+rVV10": 1.22, "HSE06-D3(BJ)": 1.72, "rev-vdW-DF2": 1.89, "RPBE": 2.12, "ωB97M-V": 1.37}, "agreement": "The 4 methods with dispersion agree on the sign, and span 0.67 eV, or 55% of r²SCAN+rVV10's value. RPBE, without dispersion, has the same sign as r²SCAN+rVV10."}, {"quantity": "energy of the whole removal from the bulk crystal", "definition": "[one Pb atom's share of the bulk crystal] + 2 pyridine → PbF₂(py)₂", "eV": {"r²SCAN+rVV10": 0.95, "HSE06-D3(BJ)": 0.98, "rev-vdW-DF2": 0.86, "RPBE": 0.59, "ωB97M-V": 1.0}, "agreement": "The 4 methods with dispersion agree on the sign, and span 0.14 eV, or 15% of r²SCAN+rVV10's value. RPBE, without dispersion, has the same sign as r²SCAN+rVV10."}], "notes": ["In the search for the surface with 2 py on its Pb atom, the learned potential met a form 0.24 eV below its own lowest, in which a ligand was no longer bonded to the reacting atom, and which DFT didn't calculate. That form was passed over, so the state may be metastable.", "With 2 py, 1 of the surface's own F has gone to a new site, and that state's energy includes this, on which the methods can differ much."], "states": {"about": "All of these are r²SCAN+rVV10's, unless a key names another method. An atom's number is its place in the cell, and a bonded neighbour is any atom within about 1.3 times the sum of the covalent radii. A slab's gap and edges are those of the whole thin slab at its k-points, surface states and underside included, so they aren't the material's own. Where a molecule has no bound empty level, its LUMO is a state of its box. The dipole is the whole cell's, and is positive where its positive end is on top. Numbers differ from state to state. Positions are those of the reacting atom, its ligands and their bonded neighbours, or of the atoms around a vacancy, with the vacuum along +z.", "each": [{"state": "the starting surface", "formula": "Pb₂₇F₅₄", "bonded_neighbours_Å": {"Pb26": "F46 2.46, F64 2.48, F66 2.49, F72 2.50, F51 2.57, F37 2.57, F59 2.57"}, "bonds_that_tie_it_to_the_surface_Å": {"Pb26": [2.46, 2.48, 2.49, 2.5, 2.57, 2.57, 2.57]}, "bader_charges_e": {"Pb26": 1.61}, "gap_eV": {"r²SCAN+rVV10": 4.77, "HSE06-D3(BJ)": 5.63}, "band_edges_from_the_vacuum_eV": {"r²SCAN+rVV10": {"highest_filled": -6.68, "lowest_empty": -1.91}, "HSE06-D3(BJ)": {"highest_filled": -7.22, "lowest_empty": -1.59}}, "dipole_e_Å": 0.02, "positions_Å": "Pb26 4.16 7.22 13.39; F37 2.08 8.42 12.50; F46 4.16 7.21 10.93; F51 6.25 8.42 12.49; F59 4.17 4.81 12.49; F64 4.16 9.62 14.04; F66 2.08 6.01 14.03; F72 6.25 6.01 14.04"}, {"state": "the surface with 1 py on its Pb atom", "formula": "Pb₂₇C₅H₅NF₅₄", "other_starts_relaxed_by_dft_lie_higher_by_eV": [0.0, 0.0, 0.0], "bonded_neighbours_Å": {"Pb26": "F66 2.46, F64 2.46, F72 2.50, F37 2.56, N82 2.70"}, "bonds_that_tie_it_to_the_surface_Å": {"Pb26": [2.46, 2.46, 2.5, 2.56]}, "ligands'_bonds_to_metal_atoms_Å": ["py: N82–Pb26 2.70"], "rise_from_its_starting_place_Å": 0.03, "bader_charges_e": {"Pb26": 1.59, "N82": -1.28, "sum over the ligands": 0.06}, "gap_eV": {"r²SCAN+rVV10": 3.95, "HSE06-D3(BJ)": 4.89}, "dipole_e_Å": 0.4}, {"state": "the surface with 2 py on its Pb atom", "formula": "Pb₂₇C₁₀H₁₀N₂F₅₄", "other_starts_relaxed_by_dft_lie_higher_by_eV": [0.0, 0.13, 0.14], "bonded_neighbours_Å": {"Pb26": "F64 2.50, F66 2.50, F37 2.53, F51 2.62"}, "bonds_that_tie_it_to_the_surface_Å": {"Pb26": [2.5, 2.5, 2.53, 2.62]}, "ligands'_bonds_to_metal_atoms_Å": ["py: N82–Pb26 2.80", "py: N93–Pb26 2.77"], "rise_from_its_starting_place_Å": 0.06, "bader_charges_e": {"Pb26": 1.57, "N82": -1.28, "N93": -1.28, "sum over the ligands": 0.09}, "gap_eV": {"r²SCAN+rVV10": 3.61, "HSE06-D3(BJ)": 4.56}, "band_edges_from_the_vacuum_eV": {"r²SCAN+rVV10": {"highest_filled": -5.49, "lowest_empty": -1.88}, "HSE06-D3(BJ)": {"highest_filled": -6.05, "lowest_empty": -1.49}}, "dipole_e_Å": 0.91, "positions_Å": "Pb26 4.10 7.26 13.44; F37 2.05 8.46 14.32; F51 6.28 8.41 12.58; F64 3.61 9.33 12.13; F66 2.06 6.64 12.13; N82 3.18 5.85 15.67; C83 1.88 5.96 16.01; C84 1.19 4.96 16.67; C85 1.87 3.80 17.02; C86 3.22 3.70 16.72; C87 3.83 4.75 16.04; H88 1.42 6.90 15.72; H89 0.13 5.09 16.89; H90 1.35 2.99 17.52; H91 3.79 2.82 16.97; H92 4.88 4.72 15.76; N93 4.87 8.74 15.66; C94 6.14 8.65 16.05; C95 6.76 9.63 16.82; C96 6.02 10.74 17.20; C97 4.69 10.83 16.81; C98 4.15 9.80 16.05; H99 6.67 7.76 15.72; H100 7.80 9.52 17.10; H101 6.48 11.53 17.78; H102 4.08 11.68 17.08; H103 3.12 9.79 15.74"}, {"state": "pyridine", "formula": "C₅H₅N", "bader_charges_e": {"N1": -1.24}}, {"state": "the surface without its Pb atom and 2 F", "formula": "Pb₂₆F₅₂", "other_starts_relaxed_by_dft_lie_higher_by_eV": [0.0, 0.25, 0.3, 0.65], "bonded_neighbours_Å": {"F50": "Pb20 2.33, Pb26 2.54, Pb12 2.54", "F45": "Pb12 2.37, Pb16 2.39, Pb5 2.52", "F58": "Pb25 2.28, Pb16 2.54, Pb19 2.54", "F63": "Pb26 2.42, Pb24 2.44", "Pb12": "F45 2.37, F35 2.44, F46 2.49, F50 2.54, F53 2.55, F48 2.58", "Pb26": "F53 2.32, F63 2.42, F42 2.43, F28 2.47, F50 2.54", "Pb16": "F45 2.39, F47 2.47, F58 2.54, F33 2.54, F48 2.55, F57 2.61", "Pb19": "F60 2.29, F57 2.37, F69 2.42, F62 2.50, F67 2.51, F58 2.54"}, "gap_eV": {"r²SCAN+rVV10": 4.49, "HSE06-D3(BJ)": 5.12}, "dipole_e_Å": 0.52, "positions_Å": "Pb12 6.17 8.35 10.04; Pb16 4.12 4.87 10.03; Pb19 6.11 3.58 13.36; Pb26 6.07 10.81 13.14; F45 4.17 7.19 10.60; F50 6.45 8.37 12.56; F58 3.92 4.55 12.54; F63 3.94 10.31 12.09"}, {"state": "PbF₂(py)₂", "formula": "PbC₁₀H₁₀N₂F₂", "bonded_neighbours_Å": {"Pb1": "F2 2.12, F3 2.12, N4 2.56, N15 2.56"}, "bader_charges_e": {"Pb1": 1.35, "F2": -0.77, "F3": -0.77, "N4": -1.3, "N15": -1.3}, "homo_lumo_gap_eV": {"r²SCAN+rVV10": 4.06, "HSE06-D3(BJ)": 5.03}, "positions_Å": "Pb1 12.43 6.28 9.27; F2 11.43 6.64 11.11; F3 12.64 8.11 8.21; N4 10.04 6.85 8.57; C5 9.82 7.54 7.45; C6 8.54 7.93 7.07; C7 7.47 7.60 7.88; C8 7.71 6.89 9.05; C9 9.02 6.54 9.36; H10 10.70 7.81 6.88; H11 8.40 8.50 6.16; H12 6.46 7.89 7.61; H13 6.91 6.62 9.72; H14 9.28 6.02 10.28; N15 14.13 7.61 10.65; C16 14.14 7.51 11.98; C17 14.99 8.27 12.77; C18 15.85 9.17 12.15; C19 15.82 9.29 10.77; C20 14.94 8.49 10.06; H21 13.42 6.82 12.41; H22 14.97 8.16 13.85; H23 16.52 9.78 12.74; H24 16.46 9.99 10.25; H25 14.84 8.56 8.98"}, {"state": "PbF₂", "formula": "PbF₂", "bonded_neighbours_Å": {"Pb1": "F2 2.04, F3 2.04"}, "bader_charges_e": {"Pb1": 1.42, "F3": -0.71}}]}, "notes_on_the_results": {"doubts": ["In the surface with 2 py on its Pb atom the ligands come within 2.6 Å of their periodic images, so its energy is that of a crowded layer.", "Against the bulk crystal the vacancy costs 0.27 eV in r²SCAN+rVV10 but 0.74 in HSE06-D3(BJ), so its form may be peculiar to the former."]}, "run_times": ["r²SCAN+rVV10 relaxation in our DFT code, with the learned potential PET-MAD choosing the steps, 18 runs (78 to 103 atoms): 27 to 196 s each on 16 vCPUs (AMD EPYC, Intel Xeon).", "r²SCAN+rVV10 single point in our DFT code, with a search for lower electronic states, 18 runs (78 to 103 atoms): 44 to 252 s each on 16 vCPUs (AMD EPYC, AMD EPYC 9755, Intel Xeon, Intel Xeon 6975P-C).", "search for low forms with the learned potential PET-MAD and D3(BJ), 7 runs (78 to 103 atoms): 880 to 4,477 s each on 16 vCPUs (AMD EPYC, Intel Xeon).", "search for low forms with the learned potential PET-MAD and D3(BJ) (81 atoms): 1,565 s on 32 vCPUs (AMD EPYC).", "rev-vdW-DF2 single point in our DFT code, with a search for lower electronic states, 5 runs (78 to 103 atoms): 28 to 46 s each on 16 vCPUs (AMD EPYC, Intel Xeon).", "RPBE single point in our DFT code, with a search for lower electronic states, 5 runs (78 to 103 atoms): 20 to 96 s each on 16 vCPUs (AMD EPYC, Intel Xeon).", "HSE06-D3(BJ) single point in our DFT code, with a search for lower electronic states (81 atoms): 15 s on one H200.", "ωB97M-V single point in our DFT code, with a search for lower electronic states (81 atoms): 24 s on one H200.", "HSE06-D3(BJ) single point in our DFT code, with a search for lower electronic states, 2 runs (92 to 103 atoms): 18 to 20 s each on one H100.", "ωB97M-V single point in our DFT code, with a search for lower electronic states, 2 runs (92 to 103 atoms): 37 to 38 s each on one H100.", "search for a molecule's low forms with the learned potential OrbMol-v2, 3 runs (3 to 25 atoms): 13 to 176 s each on 8 vCPUs (AMD EPYC, Intel Xeon).", "r²SCAN+rVV10 relaxation of a molecule in our DFT code, with the learned potential OrbMol-v2 choosing the steps, 3 runs (3 to 25 atoms): 17 to 208 s each on 16 vCPUs (AMD EPYC, Intel Xeon).", "r²SCAN+rVV10 single point of a molecule in our DFT code, with a search for lower electronic states, 2 runs (3 to 11 atoms): 44 to 74 s each on 8 vCPUs (AMD EPYC).", "rev-vdW-DF2 single point of a molecule in our DFT code, with a search for lower electronic states, 2 runs (3 to 11 atoms): 24 to 30 s each on 8 vCPUs (AMD EPYC).", "RPBE single point of a molecule in our DFT code, with a search for lower electronic states, 2 runs (3 to 11 atoms): 12 to 16 s each on 8 vCPUs (AMD EPYC).", "HSE06-D3(BJ) single point of a molecule in our DFT code, with a search for lower electronic states, 2 runs (3 to 11 atoms): 27 to 37 s each on 8 vCPUs (AMD EPYC).", "ωB97M-V single point of a molecule in our DFT code, with a search for lower electronic states, 2 runs (3 to 11 atoms): 59 to 92 s each on 8 vCPUs (AMD EPYC).", "HSE06-D3(BJ) single point in our DFT code, with a search for lower electronic states, 2 runs (78 atoms): 215 to 240 s each on 16 vCPUs (AMD EPYC, Intel Xeon).", "ωB97M-V single point in our DFT code, with a search for lower electronic states, 2 runs (78 atoms): 527 to 696 s each on 16 vCPUs (AMD EPYC).", "r²SCAN+rVV10 single point of a molecule in our DFT code, with a search for lower electronic states (25 atoms): 132 s on 16 vCPUs (Intel Xeon).", "rev-vdW-DF2 single point of a molecule in our DFT code, with a search for lower electronic states (25 atoms): 35 s on 16 vCPUs (AMD EPYC).", "RPBE single point of a molecule in our DFT code, with a search for lower electronic states (25 atoms): 26 s on 16 vCPUs (AMD EPYC).", "HSE06-D3(BJ) single point of a molecule in our DFT code, with a search for lower electronic states (25 atoms): 18 s on one H100.", "ωB97M-V single point of a molecule in our DFT code, with a search for lower electronic states (25 atoms): 39 s on one H100.", "r²SCAN+rVV10 single point of the bulk crystal in our DFT code, with a search for lower electronic states (3 atoms): 4 s on 16 vCPUs (AMD EPYC).", "rev-vdW-DF2 single point of the bulk crystal in our DFT code, with a search for lower electronic states (3 atoms): 3 s on 16 vCPUs (AMD EPYC).", "RPBE single point of the bulk crystal in our DFT code, with a search for lower electronic states (3 atoms): 3 s on 16 vCPUs (AMD EPYC).", "HSE06-D3(BJ) single point of the bulk crystal in our DFT code, with a search for lower electronic states (3 atoms): 36 s on 16 vCPUs (AMD EPYC).", "ωB97M-V single point of the bulk crystal in our DFT code, with a search for lower electronic states (3 atoms): 15 s on one H200."]}